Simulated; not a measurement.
{"material": "amorphous Ga₂₇Sb₁₀Ge₈Te₅₅", "family": "selector and phase-change alloys", "design": {"base": "Te", "second": "Ge", "second_percent": 8, "third": "Ga", "third_percent": 27, "fourth": "Sb", "fourth_percent": 10}, "nominal_atomic_percent": {"Ga": 27.0, "Ge": 8.0, "Sb": 10.0, "Te": 55.0}, "method": "One cell of this glass, which learned potentials quenched from the melt and DFT then relaxed. One cell's values scatter about the glass's. The melts were cooled under a load, which was chosen to bring six trial glasses near their measured densities. So fast a quench leaves more disorder than a real glass has, and the composition may really crystallise or unmix. VASP then calculated the cells in r²SCAN+rVV10 at one k-point, without spin. A cell counts as relaxed if no force is over 0.15 eV/Å. A learned potential proposes how the ions follow a strain or a field, and directions in which it slides are pinned. That can leave one cell's modulus a fifth too high. The moduli are Voigt's averages, an upper bound. Neighbours are counted within 0.4 Å of the sum of their covalent radii but not across four-membered rings, and their means are over the atoms. The mean bond length averages each kind of bond's median. The formation energy is from the elements' crystals and molecules, whose runs had their own cutoff and k-meshes, with no correction. The electrons' responses are plain r²SCAN's. The spectrum is of independent electrons on a finer mesh, with the empty bands raised by HSE06's shift. Tauc's line is fitted where α is 100,000 to 400,000 per cm. The index is at 1550 nm, from that spectrum alone. The index leaves out the defects' absorption, below the Tauc gap or under 0.25 eV in r²SCAN. A nearly gapless cell's index can be a fifth from the others'.", "check_against_measurements": {"summary": "Against measurements on chalcogenide films and glasses, this method's mean error, and its root-mean-square error in a change, were: density 3% low and 4% (32 cases, and 1 with no value); Young's modulus 14% low and 20% (32 cases); index 7% high and 11% (18 cases); dielectric constant κ 4% high and 24% (8 cases, and 2 with no value); Tauc gap 22% low and 29% (27 cases). Over amorphous materials of all sorts, they were 1% high and 2% for 50 bond lengths, and 1% high and 13% for 53 coordination numbers. Between like materials the Tauc gap did no better than predicting no change. There were too few cases to judge dielectric constant κ. No formation energy or thermal conductivity was compared.", "properties": {"density": {"bar": "met", "least_change_taken_as_resolved": "10%"}, "Young's modulus": {"bar": "missed, with an error in a change of 20%, against a bar of 13% and 44% for predicting no change", "least_change_taken_as_resolved": "22%"}, "refractive index": {"bar": "missed, with an error in a change of 11%, against a bar of 3.5% and 22% for predicting no change", "least_change_taken_as_resolved": "13%"}, "mean bond length": {"bar": "missed, with an error in a change of 2.7% among films, against a bar of 2% and 22% for predicting no change", "least_change_taken_as_resolved": "4%"}, "mean coordination number": {"bar": "missed, with an error in a change of 13% (15% among films), against a bar of 10% and 69% for predicting no change", "least_change_taken_as_resolved": "17%"}}, "failed": {"Tauc gap, between like materials": "an error in a change of 29%, against a bar of 9% and 24% for predicting no change"}}, "atoms_in_the_cell": {"Ga": 28, "Ge": 8, "Sb": 10, "Te": 56}, "density_g_per_cm3": 5.319, "youngs_modulus_gpa": 24.216, "mean_coordination": 3.078, "mean_bond_length_angstrom": 2.696, "formation_energy_ev_per_atom": -0.163, "bulk_modulus_gpa": 18.906, "shear_modulus_gpa": 9.411, "failures": [], "structure_from_the_learned_potential": {"cubic_cell_side_angstrom": 14.922, "positions_angstrom": {"Ga": [[10.407, 11.072, 4.432], [11.048, 13.452, 11.017], [7.566, 5.645, 6.066], [5.515, 8.453, 0.004], [10.764, 9.386, 10.344], [9.607, 14.241, 14.68], [8.168, 10.721, 0.482], [14.074, 7.27, 9.131], [1.073, 12.566, 0.177], [12.759, 14.69, 1.496], [3.653, 12.674, 3.785], [11.699, 2.541, 13.885], [3.922, 8.011, 4.748], [11.403, 6.19, 11.718], [0.724, 6.066, 6.584], [3.336, 10.524, 11.623], [9.206, 7.407, 13.705], [4.688, 4.554, 13.715], [1.662, 13.953, 11.704], [3.177, 5.684, 1.658], [6.11, 4.071, 8.616], [3.932, 3.785, 5.634], [3.427, 0.272, 9.028], [7.974, 0.605, 8.461], [8.868, 11.82, 8.208], [1.085, 10.506, 10.838], [5.359, 2.112, 2.218], [0.714, 14.447, 3.012]], "Ge": [[3.568, 11.101, 8.121], [11.258, 7.975, 2.367], [8.131, 8.558, 3.351], [11.821, 0.044, 7.898], [7.195, 12.105, 6.383], [13.25, 3.582, 6.892], [4.895, 13.741, 0.35], [11.237, 12.504, 7.525]], "Sb": [[5.106, 13.151, 9.094], [4.152, 1.824, 11.103], [13.626, 5.023, 0.48], [8.186, 3.438, 0.139], [3.592, 4.101, 9.464], [2.892, 6.983, 11.685], [0.875, 11.352, 8.277], [11.775, 7.427, 5.047], [10.606, 4.013, 7.585], [0.402, 2.131, 0.011]], "Te": [[7.505, 6.287, 8.505], [8.353, 9.729, 9.64], [6.27, 6.801, 4.14], [2.587, 2.269, 7.31], [0.958, 14.103, 9.176], [13.276, 0.404, 13.894], [8.517, 13.579, 10.162], [3.162, 3.367, 3.09], [6.191, 14.54, 6.7], [9.127, 6.739, 1.405], [9.034, 5.302, 12.221], [7.814, 2.718, 2.822], [13.206, 4.389, 12.549], [9.371, 1.522, 13.2], [12.407, 11.466, 9.696], [7.299, 2.373, 10.181], [5.527, 2.128, 14.434], [5.535, 14.441, 2.953], [11.127, 12.526, 13.431], [10.013, 5.041, 4.981], [1.37, 1.627, 12.024], [7.399, 9.222, 13.272], [4.488, 9.118, 9.671], [2.137, 0.061, 0.768], [1.84, 13.816, 5.206], [10.323, 14.701, 2.178], [9.83, 1.323, 6.664], [14.089, 1.621, 2.817], [13.755, 1.038, 6.472], [8.366, 12.615, 4.161], [3.161, 8.944, 13.792], [12.628, 12.09, 5.37], [6.191, 9.972, 2.106], [3.358, 6.207, 6.672], [14.109, 12.436, 2.024], [5.515, 5.741, 11.588], [11.276, 3.643, 1.299], [9.813, 9.099, 6.108], [14.889, 12.215, 12.713], [7.371, 12.941, 14.274], [2.118, 5.089, 14.125], [4.11, 13.004, 12.125], [3.261, 11.537, 1.305], [14.759, 8.499, 6.942], [14.842, 8.213, 11.437], [10.654, 10.511, 1.754], [6.449, 3.204, 6.053], [14.835, 4.677, 8.807], [12.184, 0.785, 10.355], [13.484, 7.737, 1.019], [14.361, 4.715, 4.775], [11.465, 7.009, 9.16], [4.623, 10.583, 5.623], [2.21, 7.779, 2.797], [5.702, 5.949, 0.8], [11.445, 8.617, 12.861]]}}, "structure_relaxed_by_dft": {"cubic_cell_side_angstrom": 15.04, "positions_angstrom": {"Ga": [[10.669, 11.262, 4.462], [11.142, 13.575, 11.122], [7.598, 5.882, 6.254], [5.482, 8.371, 14.993], [10.827, 9.523, 10.435], [9.598, 14.325, 14.818], [8.091, 10.73, 0.386], [14.151, 7.389, 9.054], [1.073, 12.838, 0.115], [12.787, 14.785, 1.51], [3.619, 12.76, 3.68], [11.781, 2.443, 14.022], [3.928, 8.106, 4.828], [11.496, 6.229, 11.807], [0.773, 6.19, 6.532], [3.334, 10.538, 11.743], [9.269, 7.444, 13.811], [4.67, 4.429, 14.068], [1.662, 14.004, 11.72], [3.229, 5.588, 1.879], [6.204, 4.101, 8.771], [4.023, 3.894, 5.718], [3.449, 0.314, 9.038], [8.109, 0.639, 8.58], [8.962, 12.016, 8.177], [1.148, 10.571, 10.723], [5.479, 2.011, 2.329], [0.726, 14.736, 2.977]], "Ge": [[3.639, 11.036, 8.036], [11.32, 8.028, 2.265], [8.26, 9.205, 3.563], [12.001, 0.078, 8.048], [7.037, 12.122, 6.636], [13.406, 3.67, 6.867], [4.891, 13.873, 0.339], [11.397, 12.652, 7.642]], "Sb": [[5.084, 13.282, 8.82], [4.088, 1.814, 11.25], [13.662, 5.006, 0.535], [8.274, 3.483, 0.211], [3.661, 4.168, 9.626], [3.03, 6.964, 11.736], [0.968, 11.546, 8.197], [11.975, 7.37, 4.917], [10.792, 4.071, 7.678], [0.314, 2.142, 14.81]], "Te": [[7.663, 6.277, 8.757], [8.471, 9.853, 9.585], [6.463, 7.301, 4.399], [2.67, 2.434, 7.436], [0.959, 14.23, 9.196], [13.293, 0.264, 13.983], [8.655, 13.697, 10.228], [3.249, 3.265, 3.266], [6.494, 14.782, 6.675], [9.182, 6.845, 1.374], [9.127, 5.338, 12.307], [7.886, 2.803, 2.937], [13.268, 4.388, 12.704], [9.397, 1.509, 13.371], [12.539, 11.571, 9.887], [7.228, 2.299, 10.34], [5.679, 2.035, 14.682], [5.648, 14.447, 2.898], [11.047, 12.588, 13.512], [10.062, 5.137, 5.124], [1.232, 1.59, 12.013], [7.362, 9.166, 13.303], [4.491, 8.833, 10.056], [2.169, 0.237, 0.702], [1.974, 14.178, 5.118], [10.326, 14.617, 2.224], [10.019, 1.416, 6.812], [14.074, 1.653, 2.791], [13.966, 1.138, 6.687], [8.205, 12.083, 4.241], [3.101, 8.918, 13.936], [12.751, 12.485, 5.398], [6.101, 10.006, 1.965], [3.408, 6.302, 6.75], [14.295, 12.633, 2.045], [5.545, 5.592, 11.947], [11.309, 3.595, 1.324], [10.163, 9.175, 6.046], [15.028, 12.324, 12.807], [7.335, 13.013, 14.356], [2.148, 4.911, 14.601], [4.135, 13.06, 11.999], [3.224, 11.699, 1.156], [14.852, 8.602, 6.844], [0.003, 8.275, 11.308], [10.726, 10.601, 1.767], [6.559, 3.419, 6.152], [14.972, 4.821, 8.753], [12.277, 0.817, 10.508], [13.567, 7.756, 0.915], [14.603, 4.716, 4.744], [11.556, 7.087, 9.26], [4.347, 10.715, 5.434], [2.203, 7.698, 2.942], [5.723, 5.94, 0.985], [11.516, 8.667, 12.933]]}}, "run_times": ["melt and quench on a learned NEP in LAMMPS, and an anneal on PET-MAD-S 1.6, 6 runs (98 to 102 atoms): 776 to 855 s each on 4 vCPUs (AMD EPYC).", "r²SCAN+rVV10 relaxation in VASP, 6 runs (98 to 102 atoms): 441 to 1,586 s each on 16 vCPUs (AMD EPYC, Intel Xeon).", "r²SCAN response to a field in VASP, 4 runs (98 to 102 atoms): 1,695 to 4,295 s each on 16 vCPUs (AMD EPYC).", "r²SCAN+rVV10 force constants in VASP, 4 runs (98 to 102 atoms): 417 to 850 s each on 16 vCPUs (AMD EPYC, Intel Xeon).", "r²SCAN+rVV10 elastic constants in VASP, 6 runs (98 to 102 atoms): 720 to 964 s each on 16 vCPUs (AMD EPYC, Intel Xeon).", "HSE06 levels in VASP, 4 runs (98 to 102 atoms): 94 to 205 s each on 16 vCPUs (AMD EPYC, Intel Xeon).", "r²SCAN optical spectrum in VASP, 4 runs (98 to 102 atoms): 480 to 799 s each on 16 vCPUs (AMD EPYC)."]}